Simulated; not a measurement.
{"formula": "Ta2O5", "space_group": "C2/m", "property": "electric field gradients and quadrupole couplings", "method": {"name": "r²SCAN+rVV10", "program": "dft", "known_error": "In our tests on 74 crystals, 83 quadrupole couplings of various elements lay typically 10% from the measured ones, and within 25% four times in five, though small ones can be far off."}, "notes": ["The gradients are for atoms at rest. Vzz is the tensor's principal value of largest size. A coupling is the size of eQVzz/h, for the isotope's tabulated quadrupole moment Q (Stone, IAEA, INDC(NDS)-0833, 2021). A site's number counts its element's sites in the structure's order.", "Spin–orbit coupling is left out, which can move the gradients at and beside Ta. In our tests it moved some heavy elements' by next to nothing, and Bi's in Bi₂Se₃ by over half.", "The remaining notes are on the crystal's structure and ground state.", "The gap in r²SCAN+rVV10 is typically 20 to 30% too narrow, by our tests."], "caution": "Some of these results are doubtful; see the notes after them.", "values": {"sites": {"Ta1": {"Vzz_1e21_V_per_m2": -39.4, "asymmetry": 0.13, "isotope": "181Ta", "quadrupole_coupling_size_MHz": 3019, "highest_NQR_line_MHz": 646}, "Ta2": {"Vzz_1e21_V_per_m2": -39.4, "asymmetry": 0.13, "isotope": "181Ta", "quadrupole_coupling_size_MHz": 3018, "highest_NQR_line_MHz": 646}, "Ta3": {"Vzz_1e21_V_per_m2": -39.4, "asymmetry": 0.13, "isotope": "181Ta", "quadrupole_coupling_size_MHz": 3018, "highest_NQR_line_MHz": 646}, "O1": {"Vzz_1e21_V_per_m2": -4.82, "asymmetry": 0.03, "Vzz_axis": "along c", "isotope": "17O", "quadrupole_coupling_size_MHz": 2.98, "highest_NQR_line_MHz": 0.894}, "O2": {"Vzz_1e21_V_per_m2": 0.24, "asymmetry": 0.85, "Vzz_axis": "at 19° to its shortest bond (to Ta)", "isotope": "17O", "quadrupole_coupling_size_MHz": 0.148, "highest_NQR_line_MHz": 0.04}, "O3": {"Vzz_1e21_V_per_m2": -5.49, "asymmetry": 0.46, "Vzz_axis": "along c", "isotope": "17O", "quadrupole_coupling_size_MHz": 3.4, "highest_NQR_line_MHz": 0.981}, "O4": {"Vzz_1e21_V_per_m2": -5.49, "asymmetry": 0.46, "Vzz_axis": "along c", "isotope": "17O", "quadrupole_coupling_size_MHz": 3.4, "highest_NQR_line_MHz": 0.981}, "O5": {"Vzz_1e21_V_per_m2": 0.25, "asymmetry": 0.74, "Vzz_axis": "at 18° to its shortest bond (to Ta)", "isotope": "17O", "quadrupole_coupling_size_MHz": 0.156, "highest_NQR_line_MHz": 0.043}, "O6": {"Vzz_1e21_V_per_m2": -4.8, "asymmetry": 0.03, "Vzz_axis": "along c", "isotope": "17O", "quadrupole_coupling_size_MHz": 2.97, "highest_NQR_line_MHz": 0.892}, "O7": {"Vzz_1e21_V_per_m2": 0.25, "asymmetry": 0.77, "Vzz_axis": "at 18° to its shortest bond (to Ta)", "isotope": "17O", "quadrupole_coupling_size_MHz": 0.153, "highest_NQR_line_MHz": 0.042}, "O8": {"Vzz_1e21_V_per_m2": -5.49, "asymmetry": 0.46, "Vzz_axis": "along c", "isotope": "17O", "quadrupole_coupling_size_MHz": 3.4, "highest_NQR_line_MHz": 0.982}}}, "structure": {"cell": {"a": 38.951, "b": 3.83, "c": 3.868, "beta": 90.11}, "sites": [["Ta", "4i", 0.0487, 0, 0.0242], ["Ta", "4i", 0.2847, 0, 0.0279], ["Ta", "4i", 0.382, 0, 0.0299], ["O", "2a", 0, 0, 0], ["O", "4i", 0.0499, 0, 0.5059], ["O", "4i", 0.1049, 0, 0.9948], ["O", "4i", 0.2284, 0, 0.9971], ["O", "4i", 0.2834, 0, 0.51], ["O", "4i", 0.3333, 0, 0.0074], ["O", "4i", 0.3832, 0, 0.5119], ["O", "4i", 0.4383, 0, 0.0009]], "relaxed_in": "r²SCAN+rVV10", "starting_structure": "a calculated one from the Materials Project"}, "ground_state": {"method": "r²SCAN+rVV10", "program": "dft", "energy_above_hull_meV_per_atom": 34, "magnetic_order": "none"}, "notes_on_the_results": {"notes": ["By Löwdin's projections, O3's p orbital along the axis of Vzz holds 1.74 electrons, and the two across it 1.63 each on average; O4's p orbital along the axis of Vzz holds 1.74 electrons, and the two across it 1.63 each on average; O8's p orbital along the axis of Vzz holds 1.74 electrons, and the two across it 1.63 each on average. These counts move charge from anions to cations, so they compare only between sites with like neighbours, and to about 0.03 electron. In our tests an imbalance of under 0.2 electron followed the gradient poorly.", "Where the asymmetry is near 1, Vzz's sign and axis say little.", "The remaining notes are on the crystal's structure and ground state.", "The crystal's relaxation began in space group C2 with 21 atoms in the primitive cell, and ended within 0.03 Å of the higher symmetry of space group C2/m.", "The crystal's strongest bonds, judged by their lengths, formed layers before its relaxation, and now form a three-dimensional network.", "The crystal lies 34 meV per atom above another structure of this formula, one built by analogy with a form of Nb₂O₅, in space group C2/c."]}, "run_times": {"this_property": ["r²SCAN+rVV10 single point with electric field gradients (21 atoms, 160 k-points): 20 s on 16 vCPUs (AMD EPYC).", "r²SCAN+rVV10 single point (21 atoms, 160 k-points): 23 s on 16 vCPUs (AMD EPYC).", "Together these used 11 vCPU-minutes."]}}